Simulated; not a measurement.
{"formula": "Y3Mg2", "space_group": "R-3c", "property": "plasma frequency and Fermi velocity", "method": {"name": "r²SCAN", "program": "The DFT code and BoltzTraP2 26.3.1", "known_error": "In our tests on 28 metals, its plasma frequencies missed the measured ones by 13% in the median and were mostly too high, most of all in the magnets Fe and FeSn, at 1.7 and 2.6 times the measured."}, "notes": ["BoltzTraP2 interpolated the bands from 568 irreducible k-points. The sums over the Fermi surface are at 300 K, without spin–orbit coupling. The plasma frequency is Drude's, unscreened. All electrons are taken to have one mean free path λ, which isn't calculated. Correlations that make electrons heavier are left out.", "These are the figures of the magnetic order that is given, and can change much with that order."], "caution": "The crystal's structure or ground state is in some doubt; see the notes after the results.", "structure": {"cell": {"a": 9.461, "c": 11.329}, "sites": [["Y", "18e", 0.3267, 0, 0.25], ["Mg", "12c", 0, 0, 0.1244]], "relaxed_in": "r²SCAN", "starting_structure": "a calculated one from the Open Quantum Materials Database"}, "values": {"plasma_frequency_eV": 2.86, "rms_fermi_velocity_1e5_m_per_s": 3.1, "resistivity_times_mean_free_path_1e-16_ohm_m2": 20.4, "lowest_plasma_frequency_eV": 2.34, "highest_plasma_frequency_eV": 3.69, "resistivity_times_mean_free_path_along_best_axis_1e-16_ohm_m2": 13.6, "resistivity_times_mean_free_path_along_worst_axis_1e-16_ohm_m2": 27.3, "spin_polarisation_of_current_percent": 4}, "ground_state": {"method": "r²SCAN", "program": "dft", "energy_above_hull_meV_per_atom": 97, "magnetic_order": "ferromagnetic"}, "notes_on_the_results": {"notes": ["The plasma frequency is 2.34 eV in the ab plane and 3.69 along c, with a root mean square of 2.86.", "The resistivity times λ is 27.3 × 10⁻¹⁶ Ω m² in the ab plane and 13.6 along c, with a harmonic mean of 20.4.", "The mean plasma frequency is 2.06 eV for the majority spin and 1.98 eV for the minority spin, which add in squares. In these sums the two spins have 0.46 and 0.49 states per eV and atom, with root-mean-square velocities of 3.22 and 2.99 × 10⁵ m/s. With one relaxation time, the current's spin polarisation is 4%, in favour of the majority spin.", "The remaining notes are on the crystal's structure and ground state.", "Another structure of this formula, one from Alexandria in space group P4/mmm, lies 89 meV per atom below the crystal.", "DFT often gives a metal weak moments that the real one lacks, so this one's may not be real."]}, "run_times": {"this_property": ["r²SCAN single point with band energies, 7 runs (10 atoms, 500 k-points, spin-polarised): from 23 s (bands at 35 k-points) to 75 s (bands at 320 k-points) on 16 vCPUs (Intel Xeon), summing to 5.2 min.", "BoltzTraP2, band interpolation and Boltzmann transport, 4 runs (10 atoms): from 2 s (15 bands, 35 irreducible k-points) to 6 s (17 bands, 568 irreducible k-points) on 4 vCPUs (AMD EPYC), summing to 14 s.", "Together these used 84 vCPU-minutes."]}}